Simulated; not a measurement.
{"formula": "SnAs2O7", "space_group": "P2_1/c", "property": "spin–orbit splittings at the band edges", "method": {"name": "r²SCAN with spin–orbit coupling", "program": "dft", "known_error": "In our tests on 11 semiconductors with no atom heavier than tellurium, r²SCAN's split-off energies were typically 5% under the measured ones (in Carrier and Wei, arXiv:cond-mat/0403409), while its gaps are usually too narrow, and its spin splittings have had only one test against measurement (Sakano et al., arXiv:1205.3005)."}, "notes": ["The bands, and so the gap, were made self-consistent with spin–orbit coupling, with no atom moved.", "The crystal has an inversion, which with time reversal keeps every level twofold, so no band's spins are split.", "Coordinates of k are in the reciprocal axes of the conventional cell.", "The remaining notes are on the crystal's structure and ground state.", "The gap in r²SCAN is typically 20 to 30% too narrow, by our tests."], "caution": "The crystal's structure or ground state is in some doubt; see the notes after the results.", "values": {"r²SCAN_gap_without_the_coupling_eV": 3.59, "r²SCAN_gap_with_the_coupling_eV": 3.59, "valence_top_at": "near k = (0, 0.33, 0)", "conduction_bottom_at": "Γ", "valence_spin_splitting_meV": 0, "valence_spin_splitting_coefficient_α_eV_Å": 0, "conduction_spin_splitting_meV": 0, "conduction_spin_splitting_coefficient_α_eV_Å": 0}, "structure": {"cell": {"a": 5.163, "b": 13.093, "c": 9.683, "beta": 121.03}, "sites": [["Sn", "4e", 0.1447, 0.154, 0.3453], ["As", "4e", 0.262, 0.6868, 0.5647], ["As", "4e", 0.3745, 0.0159, 0.6918], ["O", "4e", 0.0497, 0.1801, 0.1166], ["O", "4e", 0.1415, 0.5303, 0.2484], ["O", "4e", 0.2009, 0.7468, 0.1926], ["O", "4e", 0.22, 0.1165, 0.5692], ["O", "4e", 0.3122, 0.5598, 0.6318], ["O", "4e", 0.4191, 0.2192, 0.9292], ["O", "4e", 0.4848, 0.5731, 0.1101]], "relaxed_in": "r²SCAN", "starting_structure": "a guess, made by putting other elements into another crystal's structure, and relaxing or resizing it with learned potentials"}, "ground_state": {"method": "r²SCAN", "program": "dft", "energy_above_hull_meV_per_atom": 0, "magnetic_order": "none"}, "notes_on_the_results": {"notes": ["Without the coupling, neither edge is a threefold level that lies clear of the other bands, so no split-off energy is given.", "The remaining notes are on the crystal's structure and ground state.", "Learned potentials relaxed some other structures of this formula and put them higher, and DFT didn't calculate them, so one may still be lower."]}, "run_times": {"this_property": ["r²SCAN+SOC single point with band energies (40 atoms, 24 k-points, with a search for the band edges over many further k-points): 35 s on 16 vCPUs (AMD EPYC)."]}}